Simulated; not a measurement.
{"formula": "Sc2Au3Al", "space_group": "P-3m1", "property": "relaxed structure and formation energy", "method": {"name": "r²SCAN", "program": "our DFT code", "known_error": "On alloys and other crystals with few anions or none in our tests, it missed measured formation enthalpies by 0.05 eV per atom and volumes by 1.5% on average. Its competing phases and elements may have used any of our builds. Put on one zero, their energies agreed within 0.13 meV per atom in nine of ten, but about one magnetic run in fifty ended in another state."}, "notes": ["The values with spin–orbit coupling rest on a further run, with no atom moved. All the others leave it out. In our tests on six compounds, our DFT code and VASP differed by 0.01 eV per atom on average in the coupling's effect on the formation energy.", "The hull is built from a list of measured and predicted phases of these elements, in the same method. Most of those were relaxed by a learned potential and then loosely by DFT, which in a few left the potential's cell as it was.", "In our tests the cohesive energies of 22 transition metals missed by 0.4 eV per atom on average, and a compound carries its elements' errors in proportion.", "The states at the Fermi level are averaged over about 0.1 eV.", "A label such as Sc1 counts that element's sites, in the structure's order.", "The formation energy is relative to hcp Sc (ferromagnetic in r²SCAN, unlike the real metal; the moments lower that metal by about 40 meV per Sc atom), fcc Au and fcc Al.", "Our list of phases has no other structure of this formula, so none was compared."], "structure": {"cell": {"a": 4.68, "c": 11.519}, "sites": [["Sc", "1a", 0, 0, 0], ["Sc", "1b", 0, 0, 0.5], ["Sc", "2d", "1/3", "2/3", 0.1746], ["Au", "2c", 0, 0, 0.2472], ["Au", "2d", "1/3", "2/3", 0.4194], ["Au", "2d", "1/3", "2/3", 0.8995], ["Al", "2d", "1/3", "2/3", 0.6607]], "relaxed_in": "r²SCAN", "before_relaxation": {"source": "a calculated one from the Alexandria database", "space_group": "P-3m1", "cell": {"a": 4.712, "c": 11.592}, "sites": [["Sc", "1a", 0, 0, 0], ["Sc", "1b", 0, 0, 0.5], ["Sc", "2d", "1/3", "2/3", 0.1761], ["Au", "2c", 0, 0, 0.2482], ["Au", "2d", "1/3", "2/3", 0.4212], ["Au", "2d", "1/3", "2/3", 0.9105], ["Al", "2d", "1/3", "2/3", 0.6631]]}}, "values": {"formation_energy_eV_per_atom": -0.766, "energy_above_hull_meV_per_atom": 83, "cohesive_energy_eV_per_atom": 4.42, "band_gap_eV": 0.0, "states_at_fermi_level_per_eV_per_atom": 0.48, "unenhanced_sommerfeld_coefficient_mJ_per_K2_per_mol_of_atoms": 1.13, "density_g_per_cm3": 10.76, "volume_Å3_per_atom": 18.21, "magnetic_order": "none", "formation_energy_with_spin_orbit_eV_per_atom": -0.792, "band_gap_with_spin_orbit_eV": 0.0, "states_at_fermi_level_with_spin_orbit_per_eV_per_atom": 0.48, "dimensions_of_bonding": 3, "is_polar": false, "nearest_neighbours_Å": {"Au–Al": 2.75, "Sc–Au": 2.82}, "neighbours": {"Sc1": "8 Au (2 at 2.85 and 6 at 2.94 Å) and 6 Sc at 3.37 Å", "Sc2": "8 Au (6 at 2.86 and 2 at 2.91 Å) and 6 Al at 3.28 Å", "Sc3": "8 Au (1 at 2.82, 6 at 2.83 and 1 at 3.17 Å), 3 Al at 3.30 Å and 3 Sc at 3.37 Å", "Au1": "5 Sc (3 at 2.83, 1 at 2.85 and 1 at 2.91 Å), 3 Al at 2.90 Å and 6 Au (3 at 3.19 and 3 at 3.35 Å)", "Au2": "4 Al (1 at 2.78 and 3 at 2.86 Å), 4 Sc (1 at 2.82 and 3 at 2.86 Å) and 6 Au (3 at 3.28 and 3 at 3.35 Å)", "Au3": "1 Al at 2.75 Å, 7 Sc (3 at 2.83, 3 at 2.94 and 1 at 3.17 Å) and 3 Au at 3.19 Å", "Al": "8 Au at 2.75 to 2.90 Å and 6 Sc (3 at 3.28 and 3 at 3.30 Å)"}, "lowest_mixture_of_other_formulas": [{"formula": "ScAu2", "space_group": "I4/mmm", "share_of_atoms": 0.5, "formation_energy_eV_per_atom": -0.874, "structure_is_from": "the Materials Project"}, {"formula": "ScAuAl", "space_group": "P-62c", "share_of_atoms": 0.5, "formation_energy_eV_per_atom": -0.824, "structure_is_from": "the Materials Project"}], "energy_above_that_mixture_meV_per_atom": 83}, "notes_on_the_results": {"notes": ["DFT reaches this structure both by itself and after a learned potential has taken the relaxation's first steps. No distortion of lower symmetry was looked for, except any that an order of spins or orbitals brings, so the crystal may be unstable against one.", "No lower state came from starting with parallel or opposed spins."]}, "run_times": {"relaxation_and_ground_state": ["The learned potential PET-MAD, first guess at the structure, which DFT may not use (12 atoms): 15 s on 4 vCPUs (Intel Xeon).", "Our DFT code, r²SCAN single point, 10 runs (12 atoms): from 9 s (50 k-points, spin-polarised) to 24 s (540 k-points) on 4 vCPUs (Intel Xeon), summing to 2.4 min.", "Our DFT code, r²SCAN single point, 2 runs (24 atoms, 72 k-points, spin-polarised, light settings): 17 to 20 s each on 16 vCPUs.", "Our DFT code, r²SCAN relaxation (12 atoms, 243 k-points, 8 steps): 25 s on 16 vCPUs (Intel Xeon).", "Our DFT code, r²SCAN relaxation (12 atoms, 72 k-points, 6 steps): 15 s on 4 vCPUs (Intel Xeon).", "Our DFT code, r²SCAN single point with band energies (12 atoms, 243 k-points, bands at 139 k-points): 13 s on 16 vCPUs (Intel Xeon).", "Our DFT code, r²SCAN single point with density of states (12 atoms, 72 k-points, 576-point k-mesh for the density of states): 16 s on 4 vCPUs (Intel Xeon).", "Our DFT code, r²SCAN+SOC single point with density of states (12 atoms, 72 k-points, 576-point k-mesh for the density of states): 17 s on 16 vCPUs (Intel Xeon).", "Together these used 37 vCPU-minutes."]}}